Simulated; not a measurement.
{"film": "amorphous In–Ga–Zn oxide (In:Ga:Zn = 3:1:2)", "defect": "one added O", "series": "Added O atoms in amorphous In–Ga–Zn oxide (In:Ga:Zn = 3:1:2), from site to site", "method": "Plane-wave PAW DFT in our DFT code, at the one k-point (¼, ¼, ¼) and at the film's own fixed lattice. r²SCAN found the structures, with the middle of a smooth cutoff at 330 eV in the searches and then at 540 eV. HSE06, DD-PBE0 and HISS are single points at those structures, at 510 eV. DD-PBE0 has 1/ε∞ = 0.26 of exact exchange, by the film's calculated ε∞, and HISS is a double range-separated hybrid. An even number of electrons was relaxed without spin, and then tested for a lower magnetic state in r²SCAN, but in the hybrids only at a peroxide's saddles with a narrow gap. \"HSE06, relaxed\" is no single point, but has each structure converged again in HSE06. At each charge DFT relaxed starting structures about the site. Where a first round of those gave a form of the wanted sort, with an even number of electrons, a learned potential proposed more. The lowest form of that sort was taken, which needn't be the lowest in the cell. Where hops were searched, it then settled, step by step, into any lower minimum that it reaches with its charge kept, either over less than 0.2 eV or, if that minimum is no hop away, by a way no higher than its lowest hop. The film wasn't annealed about it. At −2 the added O is an oxide ion like the rest, and is taken to be the one that is left over when all O are matched to the perfect film's sites by the least movement. At 0 two O are bonded, as a peroxide. The first starts lay within about 3.5 Å of the chosen O, and were followed wherever they relaxed to. The charge −1, which has one hole within 4.2 Å of the added O, was searched from their forms. A single hole counts as trapped if two atoms have at least 0.45 of its spin in r²SCAN, by Hirshfeld's moments. r²SCAN tends to spread a hole, and to distort the film too little about it. It may find none where a hybrid would, and the hybrids' single points may bind one too weakly. That, or a missed form, would make the correlation energy U too low. So a hole was also relaxed in HSE06 directly, with the metals pushed back from one O near the defect, and the spin set there. It began from r²SCAN's lowest minimum, or from the form with no hole, and r²SCAN's starts may include its result. In \"HSE06, relaxed\", levels and comparisons between sites take the lower of the two forms, unless that hole went over 4.2 Å away. Where it's over 0.1 eV the lower, those comparisons leave out the other methods' values that involve this charge, as a film's means always do. They leave out those values in every method where HSE06's hole didn't stay at the defect, and r²SCAN's lies over 0.2 eV above one that spread or went elsewhere. A formation energy has the Fermi level at the same method's conduction edge, counts O from ½O₂ at rest, and has Kumagai and Oba's correction for a charge's images. A level (q/q′) is the Fermi level at which those charges' lowest forms tie. Unless they say otherwise, levels are counted from the same method's conduction edge in the perfect cell, with its atoms at rest, so a positive one is in the band. The valence edge is that cell's highest filled level, and a level under it means that the holes would rather be in the band. Two charges' forms may lie at different places, and what is calculated from both then includes the energy of that move. The edges are from a 2×2×2 mesh through Γ. Electrons that spread over more than a quarter of the atoms are the band's, and give no value. Atoms' charges and spins, lengths and harmonic wavenumbers are r²SCAN's, the last with all but the defect's own atoms held. A free energy adds the ideal gases, those atoms' modes and an O₂'s spin states, less the chosen O's three modes for each O of the film that those atoms include or replace, and no other change in the film's vibrations or edges. To see whether the glass itself had relaxed, each of r²SCAN's forms was undone and relaxed, which can miss a gain. A form one hop away wasn't, and may include one. It's the end of a hop that was recorded, and others may end lower. In, Ga and Zn count as bonded to O, F or N within 2.65, 2.35 and 2.5 Å, and to Cl within 0.35 more. Two anions are bonded within 2.1 Å, or 2.3 with Cl. A metal's count of O leaves out an added O₂. Its bond to O is broken or made if it passes that length by 0.15 Å on both sides. Coordinates are in Å from the middle of the defect's anions, or from the O that has most of a lone hole, as are a form's distances to the chosen site and to other forms. The film's change leaves out any atom that is added or taken out, with its bonds.", "film's_making": "The film is modelled by 7 cubic, periodic and stoichiometric cells of 168 atoms, with no surface and no hydrogen of their own. A learned potential cooled each from a melt, at 10 K/ps from 1,900 to 700 K, at no pressure. 1 more of this film's cells was dropped for beginning to crystallise. r²SCAN relaxed the cells to zero pressure, though a cube keeps a shear stress of about 1 GPa, and aged them: it put a vacancy (neutral, and +2) or a proton at each O, or a hydride beside each metal atom, relaxed, undid that and relaxed again, and kept any form that was over 0.04 eV lower with no O–O or metal–metal bond. A wider search can still find lower ones. A sputtered or ALD film isn't made so, and its structure may differ.", "known_errors": "At 30 sites of ten such defects in three compositions, r²SCAN's search was repeated with up to twice the starts and other random shakes. Of their 55 forms, 51 kept their energy within 0.05 eV. The other four differed by 0.3 to 0.5 eV (20 to 35% of r²SCAN's mean gap), two each way, so a search can miss a lower form. In cells four times as large, relaxed again in r²SCAN at the lower cutoff and with no new search, 55 formation energies moved by 0.13 eV, and 39 levels by 0.12 (root mean squares; both about 9% of that gap). Those of charged added O, of two holes and of two trapped electrons moved by up to 0.5. At the same structures, 16 r²SCAN levels differed in VASP by 0.04 eV, and 47 formation energies by 0.08 (root mean squares; 3 and 6% of that gap). From each method's conduction edge, 27 two-electron levels of added O, and of N, F or Cl in an O's place, lay on average 0.60 eV higher in r²SCAN than in the RPA with G₀W₀'s edge, and 0.42 higher in HSE06 (20 and 14% of G₀W₀'s gap). DD-PBE0's and HISS's differed from the RPA's by 2 and 4% of it (root mean squares).", "lab_check": "No energy or level of this defect in an amorphous film was compared with a measurement, so those and their trends with composition are unchecked. We found no sound measured energy of a peroxide of In, Ga or Zn. In crystals, the enthalpies of making Li₂O₂, SrO₂ and BaO₂ from their metals' oxides and O₂ were compared with measured ones, at 298 K and with r²SCAN's harmonic modes. HSE06's were too high by 0.29 eV for each added O (a root mean square; 49% of their size), which misses our bar of 0.2 eV, DD-PBE0's by 49%, HISS's by 41% and r²SCAN's by 27%. HSE06's changes between metals were off by 17% of the measured changes, within our bar of 50%. HSE06's gap of amorphous InGaZnO₄ is 21% under measured ones, and DD-PBE0's and HISS's are 8 to 9% over.", "cell": {"atoms": "In36 Ga12 Zn24 O96", "side_Å": 12.93, "film's_density_g/cm³": 6.19}, "site": "cell 4, site 139, an O that was chosen at random, apart from its cell's others", "cell's_gap_eV": {"r²SCAN": 1.07, "HSE06": 2.15, "DD-PBE0": 2.94, "HISS": 3.04, "HSE06, relaxed": 2.22}, "calculated_static_permittivity_in_the_correction": 13.9, "charges": [{"charge": "0", "starting_structures": "48", "it_is": "a peroxide ion", "bonds": ["O–O at 1.500 Å"], "its_anions": [{"atom": "O", "its_metals_(and_how_many_O_each_has)": "Ga at 1.92 Å (4 O), Zn at 1.98 Å (4 O)", "Bader_charge_e": -0.73}, {"atom": "O", "its_metals_(and_how_many_O_each_has)": "Ga at 2.02 Å (5 O), Ga at 2.09 Å (5 O)", "Bader_charge_e": -0.71}], "from_the_chosen_site_Å": 3.06, "film's_change": {"furthest_move": "O by 0.75 Å", "move_over_0.5_Å": "1 O", "bonds_broken": "1 Zn–O"}, "atoms_within_3.5_Å_xyz": "O -0.30 0.40 0.56; O 0.30 -0.40 -0.56; Ga 1.04 -0.33 1.72; Zn -2.14 -0.32 0.76; Ga 0.09 0.78 -2.18; Ga -0.77 -1.94 -1.48; O 1.00 2.09 -1.15; O 0.57 -2.09 1.73; O -1.46 -0.45 -2.42; O 2.73 -0.02 1.08; O -2.05 -2.12 -0.14; Zn 2.55 1.58 -0.10; O 0.93 -2.70 -1.57; Ga -0.22 3.30 -0.52; O -2.10 -1.20 2.49; O 0.70 0.31 3.41", "its_own_atoms'_wavenumbers_cm⁻¹": [853, 503, 435, 394, 360, 221], "formation_energy_eV": {"r²SCAN": 0.71, "HSE06": 0.86, "DD-PBE0": 0.86, "HISS": 0.79, "HSE06, relaxed": 0.84}, "to_add_for_a_free_energy_eV": {"against": "0.2 bar of O₂"}}, {"charge": "−1", "starting_structures": "8, of which 6 spread the hole over many atoms", "its_anions": [{"atom": "O", "its_metals_(and_how_many_O_each_has)": "Ga at 1.92 Å (5 O), Ga at 1.96 Å (5 O), Zn at 2.00 Å (5 O)", "Bader_charge_e": -1.13, "spin": 0.31}], "atoms_with_at_least_0.1_of_the_hole's_spin": [{"atom": "O", "its_metals_(and_how_many_O_each_has)": "Ga at 1.92 Å (5 O), Ga at 1.96 Å (5 O), Zn at 2.00 Å (5 O)", "Bader_charge_e": -1.13, "spin": 0.31, "is_the_defect's_own_atom": true}, {"atom": "O", "its_metals_(and_how_many_O_each_has)": "Ga at 1.95 Å (5 O), Ga at 2.00 Å (5 O), Zn at 2.16 Å (4 O), In at 2.41 Å (6 O)", "Bader_charge_e": -1.19, "spin": 0.24, "from_the_first_Å": 2.37, "is_the_defect's_own_atom": false}, {"atom": "O", "its_metals_(and_how_many_O_each_has)": "Zn at 1.91 Å (5 O), In at 2.07 Å (6 O), In at 2.08 Å (6 O)", "Bader_charge_e": -1.22, "spin": 0.1, "from_the_first_Å": 2.92, "is_the_defect's_own_atom": false}], "from_the_chosen_site_Å": 6.22, "film's_change": {"furthest_move": "Zn by 0.87 Å", "move_over_0.5_Å": "2 Zn and 1 O", "bonds_broken": "2 Zn–O", "bonds_made": "2 Zn–O"}, "atoms_within_3.5_Å_xyz": "O 0.00 0.00 0.00; Ga 0.82 -0.97 -1.43; Ga 0.76 -0.88 1.58; Zn -1.57 0.72 -1.00; O 2.04 -1.19 0.14; O -0.58 -0.22 -2.55; O -0.98 -0.94 2.37; O -0.53 -2.81 0.21; Ga -1.89 -1.97 1.00; O -1.12 2.57 -0.82; O -2.77 -0.95 -0.27; O 1.59 0.64 2.44; Zn -1.98 0.73 2.43; O 2.11 -0.09 -2.45; In 3.07 0.86 0.85; O 1.84 2.71 0.57", "formation_energy_eV": {"r²SCAN": 0.6, "HSE06": 1.09, "DD-PBE0": 0.78, "HISS": 0.89, "HSE06, relaxed": 0.88}, "of_which_the_images'_correction_in_r²SCAN_eV": 0.08, "the_hole_as_it_relaxed_in_HSE06_directly,_with_that_method's_lengths_and_spins": {"its_anions": [{"atom": "O", "its_metals_(and_how_many_O_each_has)": "Zn at 2.05 Å (5 O), Ga at 2.09 Å (5 O), Ga at 2.11 Å (5 O)", "spin": 0.83}], "atoms_with_at_least_0.1_of_the_hole's_spin": [{"atom": "O", "its_metals_(and_how_many_O_each_has)": "Zn at 2.05 Å (5 O), Ga at 2.09 Å (5 O), Ga at 2.11 Å (5 O)", "spin": 0.83, "is_the_defect's_own_atom": true}], "from_the_chosen_site_Å": 6.37, "from_the_other_charges'_forms_Å": {"0": 5.9, "−2": 0.2}, "film's_change": {"furthest_move": "Zn by 0.91 Å", "move_over_0.5_Å": "2 Zn and 1 O", "bonds_broken": "1 In–O and 3 Zn–O", "bonds_made": "2 Zn–O"}, "formation_energy_eV": {"HSE06, relaxed": 1.1}, "notes": ["This is from a second start. From the first, which isn't counted, the hole went to an O 5.7 Å away, where it lies 0.11 eV lower."]}}, {"charge": "−2", "starting_structures": "39", "it_is": "an oxide ion", "its_anions": [{"atom": "O", "its_metals_(and_how_many_O_each_has)": "Ga at 1.90 Å (5 O), Ga at 1.92 Å (5 O), Zn at 1.96 Å (5 O)", "Bader_charge_e": -1.33}], "from_the_chosen_site_Å": 6.21, "film's_change": {"furthest_move": "O by 0.90 Å", "move_over_0.5_Å": "1 O and 2 Zn", "bonds_broken": "2 Zn–O", "bonds_made": "2 Zn–O"}, "atoms_within_3.5_Å_xyz": "O 0.00 0.00 0.00; Ga 0.97 -0.83 -1.41; Ga 0.93 -0.78 1.48; Zn -1.40 0.89 -1.05; O 2.27 -1.12 0.09; O -0.80 -0.86 2.35; O -0.41 -0.10 -2.62; Ga -1.70 -1.84 0.93; O -0.38 -2.76 0.16; O -2.73 -0.98 -0.32; Zn -1.79 0.81 2.30; O 1.76 0.73 2.37; O -0.98 2.77 -0.95; O 2.26 0.05 -2.45; In 3.23 0.91 0.76; O 2.01 2.79 0.49; O -3.01 1.53 0.86", "its_own_atoms'_wavenumbers_cm⁻¹": [617, 511, 252], "formation_energy_eV": {"r²SCAN": -0.19, "HSE06": -0.28, "DD-PBE0": -0.96, "HISS": -1.08, "HSE06, relaxed": -0.41}, "of_which_the_images'_correction_in_r²SCAN_eV": 0.37, "to_add_for_a_free_energy_eV": {"against": "0.2 bar of O₂", "100 °C": 0.39}}], "between_the_charges'_forms_in_r²SCAN_Å": {"0 and −1": 5.6, "0 and −2": 5.8, "−1 and −2": 0.2}, "levels_from_the_conduction_edge_eV": {"(0/−2)": {"r²SCAN": -0.45, "HSE06": -0.57, "DD-PBE0": -0.91, "HISS": -0.94, "HSE06, relaxed": -0.63}, "(0/−1)": {"r²SCAN": -0.11, "HSE06": 0.23, "DD-PBE0": -0.07, "HISS": 0.1, "HSE06, relaxed": 0.04}, "(−1/−2)": {"r²SCAN": -0.8, "HSE06": -1.37, "DD-PBE0": -1.75, "HISS": -1.97, "HSE06, relaxed": -1.3}}, "those_levels_over_the_valence_edge_eV": {"(0/−2)": {"r²SCAN": 0.62, "HSE06": 1.58, "DD-PBE0": 2.03, "HISS": 2.11, "HSE06, relaxed": 1.59}, "(0/−1)": {"r²SCAN": 0.96, "HSE06": 2.38, "DD-PBE0": 2.86, "HISS": 3.14, "HSE06, relaxed": 2.26}, "(−1/−2)": {"r²SCAN": 0.28, "HSE06": 0.78, "DD-PBE0": 1.19, "HISS": 1.07, "HSE06, relaxed": 0.92}}, "correlation_energy_U,_the_second_electron's_level_less_the_first's_eV": {"r²SCAN": -0.68, "HSE06": -1.61, "DD-PBE0": -1.67, "HISS": -2.07, "HSE06, relaxed": -1.33}, "stablest_of_these_charges_at_the_conduction_edge,_before_any_hop": {"r²SCAN": "−2", "HSE06": "−2", "DD-PBE0": "−2", "HISS": "−2", "HSE06, relaxed": "−2"}, "those_methods_agree_on_it": true, "note_on_the_runs": "A run of rough relaxations has up to four, with the time of all and the steps of the longest.", "run_times": ["rough r²SCAN relaxations of a search, in our DFT code, 35 runs (168 to 169 atoms): 130 to 3,605 s each on 4 vCPUs (AMD EPYC, Intel Xeon).", "relaxations with a learned potential, and not DFT, 2 runs (169 atoms): 7 to 8 s each on one shared H100.", "r²SCAN relaxation and single point, in our DFT code, 4 runs (168 to 169 atoms): 282 to 1,344 s each on 8 vCPUs (AMD EPYC, Intel Xeon).", "single points in HSE06, DD-PBE0, HISS, with the search for lower states, in our DFT code, 3 runs (169 atoms): 49 to 133 s each on one H100.", "HSE06 relaxation and single point, in our DFT code, 5 runs (169 atoms): 23 to 72 s each on one H100.", "r²SCAN force constants by finite differences, in our DFT code, 3 runs (168 to 169 atoms): 243 to 626 s each on 8 vCPUs (AMD EPYC, Intel Xeon).", "the molecule O₂ in each method, in our DFT code (2 atoms): 46 s on one H200.", "rough r²SCAN relaxations of a search, in our DFT code (168 atoms): 65 s on 8 vCPUs (AMD EPYC).", "single points in HSE06, DD-PBE0, HISS, with the search for lower states, in our DFT code (168 atoms): 54 s on one H200.", "HSE06 relaxation and single point, in our DFT code (168 atoms): 21 s on one H200.", "single points in r²SCAN, HSE06, DD-PBE0, HISS, with the search for lower states, in our DFT code (168 atoms): 129 s on one H200.", "single points in HSE06, with the search for lower states, in our DFT code (168 atoms): 40 s on one H200."]}